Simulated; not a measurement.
{"formula": "Na2PaI8", "space_group": "C2/m", "property": "plasma frequency and Fermi velocity", "method": {"name": "r²SCAN+rVV10", "program": "The DFT code and BoltzTraP2 26.3.1", "known_error": "In our tests on 28 metals, its plasma frequencies missed the measured ones by 13% in the median and were mostly too high, most of all in the magnets Fe and FeSn, at 1.7 and 2.6 times the measured."}, "notes": ["BoltzTraP2 interpolated the bands from 16169 irreducible k-points. The sums over the Fermi surface are at 300 K, without spin–orbit coupling. The plasma frequency is Drude's, unscreened. All electrons are taken to have one mean free path λ, which isn't calculated. Correlations that make electrons heavier are left out.", "In reality an actinide's 5f bands are much changed by spin–orbit coupling and by correlation, which are left out, so these figures are only a rough guide wherever those bands reach the Fermi level.", "The remaining notes are on the crystal's structure and ground state.", "Few compounds of Pa have been made, so a missing competing phase is likelier than usual."], "caution": "Some of these results are doubtful; see the notes after them.", "structure": {"cell": {"a": 12.884, "b": 11.711, "c": 6.647, "beta": 103.15}, "sites": [["Na", "4i", 0.2956, 0, 0.9286], ["Pa", "2a", 0, 0, 0], ["I", "4i", 0.1913, 0, 0.3398], ["I", "4i", 0.4921, 0, 0.7411], ["I", "8j", 0.1033, 0.1782, 0.8003]], "relaxed_in": "r²SCAN+rVV10", "starting_structure": "a calculated one from the Alexandria database"}, "values": {"plasma_frequency_eV": 2.02, "rms_fermi_velocity_1e5_m_per_s": 11.9, "resistivity_times_mean_free_path_1e-16_ohm_m2": 142, "lowest_plasma_frequency_eV": 0.0, "highest_plasma_frequency_eV": 3.5, "resistivity_times_mean_free_path_along_best_axis_1e-16_ohm_m2": 47.4, "resistivity_times_mean_free_path_along_worst_axis_1e-16_ohm_m2": null}, "ground_state": {"method": "r²SCAN+rVV10", "program": "dft", "energy_above_hull_meV_per_atom": 91, "magnetic_order": "none"}, "notes_on_the_results": {"notes": ["The plasma frequency is 0.00 eV in the ab plane and 3.50 along c, with a root mean square of 2.02. On their own k-mesh, these sums have 0.049 states per eV and atom at the Fermi level.", "The resistivity times λ is over 100000 × 10⁻¹⁶ Ω m² in the ab plane and 47.4 along c, with a harmonic mean of 142. A product of over 999 isn't given as a value, since it is only rough, and the k-mesh's noise can make it far too low.", "A plasma frequency under 0.2 eV may be mostly the k-mesh's noise.", "Its free electrons move almost only along one direction. Such a metal often opens a gap by a Peierls distortion, which needs a larger cell or less symmetry than the relaxation allows.", "The remaining notes are on the crystal's structure and ground state.", "In our runs, under 1% of the halogen-rich crystals that began from a measured structure were metals without moments. So the real crystal may distort, split its valences or take moments, and have a gap, though HSE06 seldom opened one in such a metal's own structure."]}, "run_times": {"this_property": ["r²SCAN+rVV10 single point with band energies, 28 runs (11 atoms, 90 k-points): from 19 s (bands at 47 k-points) to 3.0 min (bands at 1,470 k-points) on 16 vCPUs, summing to 41 min.", "BoltzTraP2, band interpolation and Boltzmann transport, 5 runs (11 atoms, 2 bands): from 2 s (47 irreducible k-points) to 23 s (2,458 irreducible k-points) on 4 vCPUs (Intel Xeon), summing to 34 s.", "BoltzTraP2, band interpolation and Boltzmann transport, 2 runs (11 atoms, 2 bands): 1.9 min (7,578 irreducible k-points) and 15 min (16,169 irreducible k-points) on 32 vCPUs (AMD EPYC).", "Together these used 20 vCPU-hours."]}}